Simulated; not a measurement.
{"formula": "PoS", "space_group": "P1", "property": "refractive index and optical absorption", "method": {"name": "r²SCAN with spin–orbit coupling, by independent particles, with the shift that would give HSE06's gap without the coupling, and without excitons, local fields or phonons", "program": "dft", "known_error": "In our tests it missed 15 measured gaps of compounds of Tl, Pb or Bi by 0.4 eV on average, mostly too low, and eight refractive indices were 4% too high."}, "notes": ["Each transition is smeared by 0.1 eV, which limits how well an onset is placed.", "The remaining notes are on the crystal's structure and ground state.", "Rough estimates, from structures that learned potentials relaxed, put some other structures of this formula higher, and DFT didn't calculate them.", "Nearly all the compounds of Po from which the hull is built are copies of like elements' compounds, so a missing competing phase is likelier than usual.", "The ground state's two gaps alone don't show whether spin–orbit coupling has inverted the bands.", "Without spin–orbit coupling, the gap in r²SCAN+rVV10 of a compound of Pb, Bi or Po can be far wider than the real one, as it is in PbTe and Bi₂Te₃.", "With spin–orbit coupling a gap in r²SCAN+rVV10 is usually too narrow, unless the bands are inverted, so it needn't be nearer the real one than the gap without."], "caution": "Some of these results are doubtful; see the notes after them.", "values": {"refractive_index_at_long_wavelengths": 4.17, "electronic_permittivity": 17.4, "refractive_index_at_589_nm": 4.24, "refractive_index_at_589_nm_by_polarisation": {"at 10° from a": 3.74, "at 43° from b": 3.99, "at 24° from c": 5.01}, "birefringence_at_long_wavelengths": 1.041, "birefringence_at_589_nm": 1.267, "abbe_number": null, "onset_of_direct_absorption_at_1_per_μm_eV": 1.12, "onset_above_band_gap_eV": 0.43, "onset_of_direct_absorption_at_10_per_μm_eV": 1.4, "direct_absorption_at_589_nm_per_μm": 53, "efficiency_of_an_ideal_solar_cell_0.5_μm_thick_by_direct_absorption_percent": 16.1}, "structure": {"cell": {"a": 4.104, "b": 4.424, "c": 10.712, "alpha": 88.86, "beta": 89.45, "gamma": 63.56}, "sites": [["Po", "1a", 0, 0, 0], ["Po", "1a", -0.0056, 0.984, 0.5287], ["Po", "1a", 0.6769, 0.6835, 0.3382], ["S", "1a", 0.4402, 0.2094, 0.6993], ["S", "1a", 0.4628, 0.1716, 0.1673], ["S", "1a", 0.6343, 0.8254, 0.8338]], "relaxed_in": "r²SCAN+rVV10", "starting_structure": "a guess, made by putting other elements into another crystal's structure, with its cell estimated from like compounds, by learned potentials and a fit to DFT's volumes"}, "ground_state": {"method": "r²SCAN+rVV10", "program": "dft", "energy_above_hull_meV_per_atom": 7, "magnetic_order": "none"}, "notes_on_the_results": {"notes": ["Every transition is moved up by 0.39 eV, which without the coupling would make the least direct gap 1.38 eV, as in HSE06. The coupling narrows r²SCAN's least direct gap by 0.26 eV, to 0.73 eV, which the shift makes 1.12 eV. It narrows r²SCAN's band gap by 0.44 eV, and the same change turns the 1.13 eV in HSE06 into 0.69 eV.", "Some polarisation reaches 1 per μm at 1.12 eV, and at 1.29 eV all of them do, a spread of 0.17 eV. The first polarisation lies at 17° from a and the last at 52° from b, 89° apart.", "Up to 8 eV, the mean ε₂, smoothed by 0.1 eV, has a peak of 23 at 1.8 eV.", "Light of 589 nm lies above the direct gap, so the index there is the real part of a complex one, which we haven't tested and which can change fast with the wavelength. The mean index doesn't rise from 656 nm to 486, where it is 4.62 and 3.75, so it has no Abbe number.", "Sunlight (AM1.5G) offers 60.9 mA/cm² above the band gap of 0.69 eV, of which a film 500 nm thick on a mirror, with no reflection at its front, absorbs 43.0 by direct transitions. With only the radiative loss of a perfect absorber with that gap, a film's efficiency would be 16.1%. With so indirect a gap a real film also absorbs with a phonon's help, as silicon does, and could be far more efficient.", "Without the coupling, by the same functional and shift, absorption would reach 1 per μm at 1.51 eV, which is 0.38 eV above its band gap of 1.13 eV; the spread between polarisations would be 0.10 eV; at 589 nm the absorption would be 53 per μm and the index 5.75; a film's efficiency would be 22.7%.", "Local fields would lower the index and the absorption most for light polarised perpendicular to its layers. In our tests on four layered semiconductors, that index less the one within the layers was 0.2 to 0.6 too high, so a large birefringence may be half the real one, and a small one many times too small or of the wrong sign. The coupling could be strong enough here to have inverted the bands, which this crystal's symmetry wouldn't show. If it has, this isn't an ordinary insulator's spectrum."]}, "run_times": {"this_property": ["r²SCAN single point, 2 runs (6 atoms): 20 s (60 k-points) and 84 s (252 k-points) on 4 vCPUs (Intel Xeon).", "r²SCAN single point with band energies, 2 runs (6 atoms, 160 k-points): 25 s (bands at 137 k-points) and 46 s (bands at 411 k-points) on 16 vCPUs (Intel Xeon).", "r²SCAN single point with band energies (6 atoms, 160 k-points, bands at 51 k-points): 64 s on 4 vCPUs (Intel Xeon).", "HSE06 single point with band energies (6 atoms, 96 k-points, bands at 10 k-points): 71 s on 16 vCPUs (Intel Xeon).", "r²SCAN+SOC single point with band energies (6 atoms, 96 k-points, with a search for the band edges over many further k-points): 11 min on 16 vCPUs (Intel Xeon).", "r²SCAN+SOC ground state and band symmetries (6 atoms, 144 k-points): 1.9 min on 16 vCPUs (Intel Xeon).", "r²SCAN+SOC single point with independent-particle optics (6 atoms, 192 k-points, 1,536-point k-mesh for the optics, 64 empty bands): 34 min on 16 vCPUs (Intel Xeon).", "r²SCAN single point with independent-particle optics (6 atoms, 192 k-points, 1,536-point k-mesh for the optics, 32 empty bands): 4.6 min on 16 vCPUs (Intel Xeon).", "r²SCAN single point with independent-particle optics (6 atoms, 216 k-points, 32 empty bands, k·p interpolation between the k-points): 16 min on 4 vCPUs (Intel Xeon).", "Together these used 16 vCPU-hours."]}}